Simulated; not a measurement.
{"formula": "Ag3SbSe2S2", "space_group": "C2", "property": "point defect", "of": {"defect": "V on Sb's site"}, "method": {"name": "r²SCAN+rVV10 supercell at one k-point, searched from several starting structures in PBEsol, corrected for its size, and set against HSE06's band edges", "program": "VASP 6.6.1, with our DFT code for the band edges and the permittivity, and pydefect 0.10.1 for the correction", "known_error": "Twenty-nine levels of Ti to Cu, nearly all in tetrahedral semiconductors, were 0.2 eV from measured ones on average, but both in gaps of over 3.5 eV were 0.8 too high; formation energies were 0.5 eV off for Schottky and Frenkel pairs, nearly all in halides, and a like calculation of neutral oxygen vacancies was 0.8 eV off."}, "notes": ["Charges from +2 to −2 were calculated, in a supercell of 48 atoms whose images lie 10.7 Å apart. There, at one mean-value k-point, away from Γ, VASP relaxed 24 defect structures with PBEsol, and then, with r²SCAN+rVV10, the best at each charge that the defect held. A relaxation stops, often at its first step in the second functional, once it is predicted to gain under 4 meV more in the first or 8 meV in the second, and that gain is counted. One that runs out of steps may have up to 50 meV left. The size correction (after Kumagai and Oba) uses a static permittivity of 10.7 to 14.6 by axis.", "Where V has a partly filled d or f shell, its levels are less sure, since r²SCAN misplaces such a shell.", "The remaining notes are on the crystal's structure and ground state.", "r²SCAN+rVV10 puts Cu's and Ag's filled d levels too high, so such a compound's gap is typically 0.6 to 1.1 eV too narrow, and can close."], "caution": "Some of these results are doubtful; see the notes after them.", "structure": {"cell": {"a": 12.639, "b": 5.698, "c": 6.149, "beta": 118.61}, "sites": [["Ag", "2a", 0, 0, 0], ["Ag", "4c", 0.2191, 0.3434, 0.2694], ["Sb", "2b", 0, 0.4438, 0.5], ["Se", "4c", 0.1435, 0.169, 0.8354], ["S", "4c", 0.1099, 0.6717, 0.3511]], "relaxed_in": "r²SCAN+rVV10", "starting_structure": "a calculated one from the Open Quantum Materials Database"}, "values": {"host_band_gap_eV": 1.08, "stable_charges": [0], "transition_levels": [], "formation_energy_with_fermi_level_at_valence_band_top_eV": {"+2": 1.03, "+1": 0.62, "0": 0.39, "-1": 2.0}, "formation_energy_with_fermi_level_in_mid_gap_eV": 0.39, "growth_for_these_energies": {"favours_the_defect": "most", "chemical_potentials_from_elements_at_0_K_eV": {"V": -3.02, "Sb": -0.66}, "in_equilibrium_with": ["the phases into which the crystal would decompose, in its place", "solid AgSe₂ (structure by analogy)", "solid Ag₂Se from the Materials Project", "solid AgSbS₂ from the Materials Project", "solid Ag₂V₃SeS₆ (structure by analogy)"]}}, "ground_state": {"method": "r²SCAN+rVV10", "program": "our DFT code", "energy_above_hull_meV_per_atom": 42, "magnetic_order": "none"}, "notes_on_the_results": {"notes": ["Aligned by the mean electrostatic potential, HSE06's valence-band top lies 0.38 eV below r²SCAN+rVV10's, and its conduction-band bottom 0.17 eV above r²SCAN+rVV10's, whose gap is 0.53 eV with the supercell's settings. These values leave out spin–orbit coupling, which hardly changes the ground state's gap. Unless it is said below, a deep level stays put while those edges move, so its depth changes by that edge's shift.", "The defect is neutral at every Fermi level, with no level in the gap. No positive state was found to be stable in the gap (though the crossing (+1/0) lies only 0.23 eV inside the valence band).", "At a charge of 0, it has 2 S at 2.18 Å and 2 Se at 2.33 Å, where Sb had 2 S at 2.38 Å and 2 Se at 2.53 Å.", "These energies put the crystal 42 meV per atom above its competing phases of other formulas, so it is taken as level with them, which narrows the chemical potentials' range or fixes them.", "With the Fermi level at the valence-band top, the formation energy is 3.62 eV at a charge of −2. By these runs that charge is never stable, and in a larger cell the defect may not keep it.", "At a charge of +2, +1 and −1, where it isn't stable, the last carriers may be the band's own, which only so small a cell holds near the defect. An electron that might trap itself beside it wasn't sought. Only the nearest neighbours are listed, so longer bonds may be left out.", "The remaining notes are on the crystal's structure and ground state.", "The crystal's relaxation moved far from the starting structure."]}, "run_times": {"this_property": ["Our DFT code, r²SCAN single point, 2 runs (8 atoms): 22 s (200 k-points) and 46 s (48 k-points) on 4 vCPUs.", "Our DFT code, r²SCAN single point with band energies (8 atoms, 120 k-points, bands at 172 k-points): 19 s on 16 vCPUs (AMD EPYC).", "Our DFT code, r²SCAN single point with band energies (8 atoms, 120 k-points, bands at 5 k-points): 25 s on 4 vCPUs (AMD EPYC).", "Our DFT code, HSE06 single point with band energies (8 atoms, 75 k-points, bands at 2 k-points): 96 s on 16 vCPUs (AMD EPYC).", "Our DFT code, r²SCAN single point with band energies (8 atoms, 5×5×5 k-mesh, bands at 4 k-points): 16 s on 4 vCPUs (AMD EPYC).", "Our DFT code, r²SCAN DFPT Γ-point phonons, permittivity and Born charges with their ground state (8 atoms, 200 k-points, further k-points of its own for the field's response): 2.3 min on 16 vCPUs (AMD EPYC).", "pydefect, finite-size charge corrections, 24 runs: 2 to 4 s each on 4 vCPUs (AMD EPYC), summing to 64 s.", "Its runs, timed or not, include those on the perfect crystal, and any on an element, but not those behind its hull of competing phases."]}}